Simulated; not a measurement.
{"formula": "Ba4Ga2O7", "space_group": "P2_1/c", "property": "point defect", "of": {"defect": "Ga vacancy", "site": ["Ga", "4e", 0.0661, 0.0737, 0.2036]}, "method": {"name": "HSE06 supercell at one k-point, with the atoms held where r²SCAN left them after a search in PBEsol, and corrected for its size", "program": "VASP 6.6.1, with our DFT code for the band gap and the permittivities, and pydefect 0.10.1 for the correction", "known_error": "This sort of defect wasn't checked systematically, but donors' levels deeper than 0.1 eV were 0.3 eV from measured ones on average, and anion vacancies' 0.5 eV."}, "notes": ["At a charge of −1 or above, the vacancy's holes can bond the anions around it in many ways. So further starting structures brought those anions together, or moved one towards the empty site. The most promising new structures, if any, were also relaxed in r²SCAN, and count where it finds them clearly lower. A still lower one isn't ruled out.", "Only the nearest neighbours are listed, so longer bonds may be left out.", "The remaining notes are on the crystal's structure and ground state.", "The gap in r²SCAN is typically 20 to 30% too narrow, by our tests."], "caution": "Some of these results are doubtful; see the notes after them.", "structure": {"cell": {"a": 17.72, "b": 10.683, "c": 7.293, "beta": 98.77}, "sites": [["Ba", "4e", 0.0773, 0.0841, 0.6754], ["Ba", "4e", 0.0964, 0.7144, 0.5066], ["Ba", "4e", 0.2452, 0.2142, 0.9566], ["Ba", "4e", 0.2503, 0.5452, 0.7945], ["Ba", "4e", 0.4043, 0.7365, 0.5486], ["Ba", "4e", 0.4194, 0.1044, 0.6696], ["Ga", "4e", 0.0661, 0.0737, 0.2036], ["Ga", "4e", 0.2652, 0.5599, 0.299], ["Ga", "4e", 0.4106, 0.071, 0.187], ["O", "2a", 0, 0, 0], ["O", "4e", 0.0064, 0.6559, 0.1816], ["O", "4e", 0.1001, 0.5682, 0.8381], ["O", "4e", 0.1418, 0.1848, 0.1793], ["O", "4e", 0.1827, 0.5344, 0.4186], ["O", "4e", 0.2609, 0.0613, 0.6176], ["O", "4e", 0.2842, 0.7196, 0.2319], ["O", "4e", 0.3445, 0.1773, 0.2837], ["O", "4e", 0.3524, 0.0023, 0.9682], ["O", "4e", 0.4254, 0.5638, 0.8481], ["O", "4e", 0.4946, 0.1603, 0.1497]], "relaxed_in": "r²SCAN", "starting_structure": "a measured one from the Crystallography Open Database"}, "values": {"host_band_gap_eV": 5.04, "stable_charges": [3, 2, 1, -1, -3], "transition_levels": [{"charges": "+3/+2", "above_valence_band_eV": 0.48, "below_conduction_band_eV": 4.56}, {"charges": "+2/+1", "above_valence_band_eV": 0.89, "below_conduction_band_eV": 4.15}, {"charges": "+1/-1", "above_valence_band_eV": 1.56, "below_conduction_band_eV": 3.48}, {"charges": "-1/-3", "above_valence_band_eV": 2.42, "below_conduction_band_eV": 2.62}]}, "ground_state": {"method": "r²SCAN", "program": "our DFT code", "energy_above_hull_meV_per_atom": 0, "magnetic_order": "none"}, "notes_on_the_results": {"notes": ["Charges from +3 to −3 were calculated, in a supercell of 156 atoms whose images lie 12.9 Å apart. There, at one mean-value k-point, away from Γ, VASP relaxed 52 defect structures with PBEsol, and then, with r²SCAN, the best at each charge that the defect held. A relaxation stops, often at its first step in the second functional, once it is predicted to gain under 4 meV more in the first or 8 meV in the second, and that gain is counted. One that runs out of steps may have up to 50 meV left. The size correction (after Kumagai and Oba) uses a static permittivity taken as 22 to 23 by axis. In our DFT code's perturbation theory with r²SCAN a polar vibration is too near zero in frequency to fix the permittivity, and that vibration is taken as real and very soft. Of three sites it is on the one that is lowest at a charge of −3, by 0.31 and 0.76 eV in PBEsol. Its other charges were started only there, and on another site its levels may differ.", "VASP then ran HSE06 on seven of the defect's structures and on the perfect cell, with the atoms held. Those are the states that were stable in r²SCAN or might become so, and the hybrid hasn't tested any other charge. The valence-band top is the perfect cell's highest level, moved by r²SCAN's step from its k-point to the true top, and the gap of 5.0 eV is HSE06's by our DFT code.", "A hybrid can put a charge's structures and spins in another order than r²SCAN does, and tends to favour bonds between anions. So any other one that r²SCAN had relaxed was to be repeated too, if by r²SCAN's differences of energy it would come within 0.2 eV of being stable in HSE06, or within 0.8 eV where it has more such bonds than r²SCAN's choice. That added one run, at a charge of +1. For the charge of +1, another structure lies 0.15 eV below the first one that HSE06 ran, and takes its place. r²SCAN had put it about as low as its own choice.", "As the Fermi level rises through the gap, the defect's charge goes from +3 to +2, then +1, then −1, then −3. (+3/+2) lies 0.48 eV above the valence-band top and 4.56 eV below the conduction-band bottom. (+2/+1) lies 0.89 eV above the valence-band top and 4.15 eV below the conduction-band bottom. (+1/−1) lies 1.56 eV above the valence-band top and 3.48 eV below the conduction-band bottom. It takes more than one electron at once (negative U), and there the charge 0 lies 0.15 eV higher. (−1/−3) lies 2.42 eV above the valence-band top and 2.62 eV below the conduction-band bottom. It takes more than one electron at once (negative U), and there the charge −2 lies 0.53 eV higher.", "Counting from the valence-band top, the study from r²SCAN's energies, in the same gap, has (+3/+2) at 0.41 eV; (+2/+1) at 0.96 eV; (+1/0) at 1.51 eV; (0/−1) at 1.61 eV; (−1/−3) at 2.33 eV.", "At a charge of −3, one Ba atom nearby moves 1.0 Å towards the site, and then has 6 O at 2.57 to 3.04 Å. At a charge of −1, one O atom nearby moves 1.0 Å, and then has 1 O at 1.49 Å, while one other O atom moves 0.9 Å. At a charge of +1, one O atom nearby moves 1.6 Å, into the empty site, and then has 2 O at 1.45 to 1.49 Å. At a charge of +2, with one unpaired electron and 95% of the atoms' spin on three O, one O atom nearby moves 1.4 Å towards the site, and then has 2 O at 1.34 to 1.40 Å, while one other O atom moves 0.9 Å. At a charge of +3, one O atom nearby moves 1.5 Å, into the empty site, and then has 2 O at 1.41 to 1.54 Å, while one other O atom moves 1.2 Å towards the site, and 4 atoms have between them formed 3 O–O bonds of 1.41 to 1.54 Å.", "At a charge of +2, HSE06 leaves a force of 1.3 eV/Å, net of any in the perfect cell, on an atom, so that state might gain up to some tenths of an eV by relaxing.", "In the study in r²SCAN, the last hole at a charge of +3 is bound hardly more deeply, if at all, than one that traps itself in the perfect crystal, which gains 0.75 eV with its self-interaction avoided. So it may belong or pass to the host, and that charge may not be stable. HSE06 often makes so wide a gap too narrow, by a few tenths of an eV or, in the widest, by over 2 eV, so levels may lie further from one edge or both than is given, and one just inside the true gap may be missed."]}, "run_times": {"this_property": ["Our DFT code, r²SCAN single point (78 atoms, 12 k-points): 63 s on 4 vCPUs (Intel Xeon 6975P-C).", "Our DFT code, HSE06 single point with band energies (78 atoms, 4 k-points, bands at 1 k-point): 11 min on 32 vCPUs (AMD EPYC).", "Our DFT code, r²SCAN single point with band energies (78 atoms, 16 k-points, bands at 4 k-points): 1.9 min on 16 vCPUs (Intel Xeon).", "Our DFT code, r²SCAN DFPT Γ-point phonons, permittivity and Born charges with their ground state (78 atoms, 12 k-points, further k-points of its own for the field's response): 18 min on 16 vCPUs (AMD EPYC).", "pydefect, finite-size charge corrections, 64 runs: 2 to 4 s each on 4 vCPUs, summing to 3.0 min.", "Its runs, timed or not, include those on the perfect crystal, and the semilocal search for the defect's structures."]}}